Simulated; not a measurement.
{"formula": "Dy2Ni12As7", "space_group": "P-6", "property": "relaxed structure and formation energy", "method": {"name": "r²SCAN", "program": "our DFT code", "known_error": "On compounds of trivalent lanthanides with 4f in the core in our tests, it missed measured volumes by 1.5% and five formation enthalpies by 0.1 eV per atom on average. Its competing phases and elements may have used any of our builds. Put on one zero, their energies agreed within 0.13 meV per atom in nine of ten, but about one magnetic run in fifty ended in another state."}, "notes": ["A learned potential took the relaxation's first steps, and DFT finished it. No distortion of lower symmetry was looked for, except any that an order of spins or orbitals brings, so the crystal may be unstable against one.", "The hull is built from a list of measured and predicted phases of these elements, in the same method. Most of those were relaxed by a learned potential and then loosely by DFT, which in a few left the potential's cell as it was.", "The states at the Fermi level are averaged over about 0.1 eV.", "A label such as Dy1 counts that element's sites, in the structure's order.", "Our list of phases has no other structure of this formula, so none was compared.", "Dy is calculated as trivalent, with its 4f electrons held in the core, so their moment and levels are left out. Its PAW file is pslibrary's, regenerated with an added f projector that was set by agreement with VASP.", "Holding 4f in the core leaves false steps in formation energy from one lanthanide to the next. The energy above the hull mostly cancels these steps. A frozen 4f shell overstates the lanthanides' contraction."], "values": {"formation_energy_eV_per_atom": -0.561, "energy_above_hull_meV_per_atom": 0, "band_gap_eV": 0.0, "states_at_fermi_level_per_eV_per_atom": 0.51, "unenhanced_sommerfeld_coefficient_mJ_per_K2_per_mol_of_atoms": 1.21, "density_g_per_cm3": 9.09, "volume_Å3_per_atom": 13.52, "magnetic_order_without_4f_moments": "none", "dimensions_of_bonding": 3, "is_polar": false, "nearest_neighbours_Å": {"Ni–As": 2.25, "Dy–As": 2.95}, "neighbours": {"Dy1": "6 As at 2.96 Å and 12 Ni (6 at 3.11, 3 at 3.12 and 3 at 3.26 Å) [DyAs₆ trigonal prism; 3 more As at 3.87 Å]", "Dy2": "6 As at 2.95 Å and 9 Ni (6 at 3.04 and 3 at 3.21 Å) [DyAs₆ trigonal prism; 3 more As at 3.81 Å]", "Ni1 and Ni3": "4 As at 2.31 to 2.40 Å, 5 Ni at 2.53 to 2.98 Å and 3 Dy at 3.04 to 3.26 Å [NiAs₄ tetrahedron, angles 106 to 115°]", "Ni2": "4 As (1 at 2.25, 1 at 2.31 and 2 at 2.37 Å), 7 Ni at 2.53 to 2.78 Å and 1 Dy at 3.12 Å [NiAs₄ tetrahedron, angles 95 to 114°]", "Ni4": "5 As (1 at 2.41, 2 at 2.55 and 2 at 2.62 Å) and 9 Ni at 2.66 to 2.98 Å", "As1": "9 Ni (3 at 2.25 and 6 at 2.55 Å)", "As2": "7 Ni at 2.31 to 2.62 Å and 2 Dy at 2.95 Å", "As3": "7 Ni at 2.34 to 2.41 Å and 2 Dy at 2.96 Å"}, "shortest_distances_of_other_pairs_Å": {"Dy–Dy": 3.8}, "lowest_mixture_of_other_formulas": [{"formula": "Dy6Ni20As13", "space_group": "P-6", "share_of_atoms": 0.619, "formation_energy_eV_per_atom": -0.741, "structure_is_by_analogy": true}, {"formula": "Ni12As5", "space_group": "I4/m", "share_of_atoms": 0.263, "formation_energy_eV_per_atom": -0.224, "structure_is_by_analogy": true}, {"formula": "Ni11As8", "space_group": "P4_12_12", "share_of_atoms": 0.118, "formation_energy_eV_per_atom": -0.309, "structure_is_from": "the Materials Project"}], "energy_above_that_mixture_meV_per_atom": -7}, "structure": {"cell": {"a": 9.282, "c": 3.804}, "sites": [["Dy", "1a", 0, 0, 0], ["Dy", "1d", "1/3", "2/3", 0.5], ["Ni", "3j", 0.1033, 0.3915, 0], ["Ni", "3j", 0.3875, 0.2053, 0], ["Ni", "3k", 0.0435, 0.7596, 0.5], ["Ni", "3k", 0.5521, 0.1232, 0.5], ["As", "1e", "2/3", "1/3", 0], ["As", "3j", 0.0715, 0.623, 0], ["As", "3k", 0.2606, 0.0356, 0.5]], "relaxed_in": "r²SCAN", "before_relaxation": {"source": "a calculated one from the Materials Project", "space_group": "P-6", "cell": {"a": 9.362, "c": 3.832}, "sites": [["Dy", "1a", 0, 0, 0], ["Dy", "1d", "1/3", "2/3", 0.5], ["Ni", "3j", 0.1044, 0.3898, 0], ["Ni", "3j", 0.3874, 0.206, 0], ["Ni", "3k", 0.0451, 0.7592, 0.5], ["Ni", "3k", 0.5507, 0.1222, 0.5], ["As", "1e", "2/3", "1/3", 0], ["As", "3j", 0.0713, 0.6205, 0], ["As", "3k", 0.2601, 0.0368, 0.5]]}}, "notes_on_the_results": {"notes": ["Through its 6 As, each Dy shares faces with 2 Dy, edges with 12 Ni, and corners with 18 Ni. Through their 4 As, Ni1 and Ni3 each share edges with 3 Dy and 5 Ni, and corners with 2 Dy and 14 Ni (Ni–As–Ni 106 to 148°). Through its 4 As, Ni2 shares edges with 1 Dy and 7 Ni, and corners with 4 Dy and 12 Ni (Ni–As–Ni 107 to 148°). Through its 5 As, Ni4 shares edges with 1 Dy and 11 Ni, and corners with 4 Dy and 12 Ni (Ni–As–Ni 107 to 141°).", "The formation energy is relative to hcp Dy (taken without spin, though weak 5d moments would lower that metal by about 20 meV per atom in r²SCAN with 4f frozen), ferromagnetic fcc Ni and black As (not its usual form).", "The relaxed crystal is itself among the listed phases, one from the Materials Project, and the Materials Project or the COD lists a sample in its space group.", "No lower state came from starting with parallel or opposed spins."]}, "run_times": {"relaxation_and_ground_state": ["The learned potential PET-OMat, first guess at the structure, which DFT may not use (21 atoms): 11 s on 4 vCPUs (AMD EPYC).", "Our DFT code, r²SCAN single point, 3 runs (21 atoms): from 23 s (144 k-points, light settings) to 49 s (54 k-points, spin-polarised) on 4 vCPUs, summing to 96 s.", "Our DFT code, r²SCAN single point, 13 runs: from 14 s (21 atoms, 144 k-points, spin-polarised, light settings) to 59 s (42 atoms, 80 k-points, spin-polarised, light settings) on 16 vCPUs, summing to 4.8 min.", "Our DFT code, r²SCAN relaxation (21 atoms, 160 k-points, 5 steps): 26 s on 16 vCPUs (Intel Xeon).", "Our DFT code, r²SCAN single point with band energies (21 atoms, 250 k-points, bands at 113 k-points): 41 s on 16 vCPUs (AMD EPYC).", "Together these used 1.7 vCPU-hours."]}}